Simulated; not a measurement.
{"formula": "Li3FeH7", "space_group": "Cm", "property": "orbital make-up of the electronic states", "method": {"name": "r²SCAN, with Löwdin's projections of the states", "program": "our DFT code", "known_error": "In our tests on 61 crystals, our DFT code and VASP agreed within 0.05 eV on a centre and 1 point on a share nine times in ten, but another choice of orbitals often changes a share by 10 to 60% of itself, and typically moves a centre by 0.1 eV, or by 0.3 for an early metal's d and 0.7 for a metal's p."}, "notes": ["Our DFT code projects the states on free atoms' orbitals, made orthogonal by Löwdin's method, and our own script averages over energy, so counts and shares are approximate.", "A shell's centre is the mean energy of the middle 80% of its filled states, over all its element's atoms, and its marks are the means around their 10% and 90% points. Its count includes its share of the bonds, so a formally empty shell has one too.", "Energies are from the valence-band top, and states are counted down to −12 eV. A shell may have gaps between its marks, so its centre is a mean and needn't be a level. Weight in a distant band can pull a mark far out, and the centre too.", "The shares of the highest filled and the lowest empty state are means over any states that are degenerate with them. Those within 0.3 eV can differ, since a flatter band nearby can outweigh that state.", "The rest of the states lies in shells that aren't named, such as most elements' outer s, or in no orbital, as between the atoms. Most metals' empty p shells aren't projected on, so their neighbours' counts and shares take in part of that weight.", "The remaining notes are on the crystal's structure and ground state.", "The gap in r²SCAN is typically 20 to 30% too narrow, by our tests.", "r²SCAN puts the magnetic metals Cr, Fe and Co too low in energy beside many of their compounds, so this crystal's energy above the hull may be too high."], "structure": {"cell": {"a": 6.607, "b": 6.784, "c": 4.647, "beta": 134.02}, "sites": [["Li", "2a", 0, 0, 0], ["Li", "4b", 0.0214, 0.271, 0.5045], ["Fe", "2a", 0.5148, 0, 0.9835], ["H", "2a", 0.2419, 0, 0.8907], ["H", "2a", 0.3301, 0, 0.5233], ["H", "2a", 0.699, 0, 0.4468], ["H", "4b", 0.2293, 0.3769, 0.0419], ["H", "4b", 0.4463, 0.2164, 0.9649]], "relaxed_in": "r²SCAN", "starting_structure": "a calculated one from the Alexandria database"}, "values": {"filled_shells": {"Fe 3d": {"electrons_per_atom": 7.2, "centre_eV": -1.33, "lower_mark_eV": -3.6, "upper_mark_eV": -0.1}, "H 1s": {"electrons_per_atom": 1.3, "centre_eV": -3.75, "lower_mark_eV": -6.9, "upper_mark_eV": -2.2}}, "shares_within_0.3_eV_of_the_valence_band_top_percent": {"Fe 3d": 95, "H 1s": 1, "the rest": 3}, "shares_within_0.3_eV_of_the_conduction_band_bottom_percent": {"Fe 3d": 49, "H 1s": 30, "the rest": 21}, "shares_of_the_highest_filled_state_percent": {"Fe 3d": 98, "the rest": 2}, "shares_of_the_lowest_empty_state_percent": {"Fe 3d": 53, "H 1s": 21, "the rest": 27}}, "ground_state": {"method": "r²SCAN", "program": "our DFT code", "energy_above_hull_meV_per_atom": 44, "magnetic_order": "none"}, "run_times": {"this_property": ["Our DFT code, r²SCAN single point with density of states (11 atoms, 392 k-points, 3,332-point k-mesh for the density of states): 18 s on 16 vCPUs (Intel Xeon)."]}}